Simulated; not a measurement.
{"formula": "GaTaO4", "space_group": "Pnc2", "property": "large polarons", "method": {"name": "r²SCAN, by Fröhlich's model and Feynman's solution of it, from the band masses, the Born charges and the vibrations at Γ", "program": "dft", "known_error": "In our tests on six simple semiconductors and halides, the electrons' coupling lay within 20% of the value that follows from measurements in five (listed by Devreese, arXiv:cond-mat/0004497) and was half of it in CuCl (whose measured phonon we took from memory), and holes, edges of d or f bands and compounds of Pb, Bi or Po weren't tested."}, "notes": ["Spin–orbit coupling is left out. Where an edge is made of the levels of Ta, other than s levels, it can change that carrier's mass severalfold, and the other values change with the mass.", "Masses are in electron masses, at the polar phonons' energy from each band edge, and α is the Fröhlich coupling. The model leaves out short-range forces, which can trap a carrier whatever its α.", "Here k is in the reciprocal vectors of the cell that is given.", "The remaining notes are on the crystal's structure and ground state.", "In a wide-gap oxide of Ti, V, Nb, Ta, Mo or W, the gap in r²SCAN is typically 0 to 15% below the measured edge of absorption, by our tests."], "caution": "Some of these results are doubtful; see the notes after them.", "structure": {"cell": {"a": 4.935, "b": 4.637, "c": 5.575}, "sites": [["Ga", "2a", 0, 0, 0], ["Ta", "2b", 0.5, 0, 0.3548], ["O", "4c", 0.1776, 0.2294, 0.2796], ["O", "4c", 0.3289, 0.7246, 0.5561]], "relaxed_in": "r²SCAN", "starting_structure": "a calculated one from the Materials Project"}, "values": {"electron_frohlich_coupling": 2.86, "electron_polaron_binding_meV": 234, "electron_polaron_mass_m_e": 3.1, "hole_frohlich_coupling": 4.51, "hole_polaron_binding_meV": 375, "hole_polaron_mass_m_e": null, "mean_longitudinal_polar_phonon_meV": 78}, "ground_state": {"method": "r²SCAN", "program": "dft", "energy_above_hull_meV_per_atom": 27, "magnetic_order": "none"}, "notes_on_the_results": {"notes": ["ε∞ is 4.70 and ε₀ is 22.8, and 1/ε∞ − 1/ε₀, as a mean over directions, is 0.169. The longitudinal polar modes that screen most lie between 43 and 101 meV.", "Electrons, at the zone-boundary point k = (0.5, 0, 0): the conductivity mass is 1.4, and α uses ⟨√m⟩² = 1.6. Summed over the polar modes, α is 2.86, and with a mean phonon of 79 meV the length √(ħ/2mω) is 5.5 Å. The polaron is bound by 234 meV, and its mass is 3.1. With the band's anisotropy, the coupling is taken to add to the polaron's mass as α = 3.67 would in a round band. By direction and band, the masses run from about 0.63 to 4.7 or more, so one mass stands for them only roughly. So heavy a carrier, with so short a length, may really be a small polaron, which this model doesn't describe.", "Holes, at Γ: the conductivity mass is 2.8, and α uses ⟨√m⟩² = 3.9. Summed over the polar modes, α is 4.51, and with a mean phonon of 78 meV the length √(ħ/2mω) is 3.5 Å. The polaron is bound by 375 meV, and its mass is 35. With the band's anisotropy, the coupling is taken to add to the polaron's mass as α = 6.80 would in a round band. By direction and band, the masses run from about 0.99 to 11 or more, so one mass stands for them only roughly. The polaron's mass counts as no value, since at so strong a coupling it rises steeply with any error in α, and the carrier may trap itself.", "The remaining notes are on the crystal's structure and ground state.", "The crystal lies 27 meV per atom above another structure of this formula, one built by analogy with a form of InTaO₄, in space group P2/c."]}, "run_times": {"this_property": ["r²SCAN DFPT Γ-point phonons, permittivity and Born charges with their ground state (12 atoms, 72 k-points, further k-points of its own for the field's response): 70 s on 4 vCPUs (Intel Xeon 6975P-C).", "r²SCAN single point with band energies, 4 runs (12 atoms, 72 k-points): from 7 s (bands at 7 k-points) to 16 s (bands at 56 k-points) on 4 vCPUs, summing to 43 s.", "Together these used 7.5 vCPU-minutes."]}}